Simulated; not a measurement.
{"formula": "Mg3AgAu5", "space_group": "P6_3/mcm", "property": "electric field gradients and quadrupole couplings", "method": {"name": "r²SCAN", "program": "dft", "known_error": "These runs use's own PAW data, which differ from the ground state's."}, "notes": ["The gradients are for atoms at rest. Vzz is the tensor's principal value of largest size. A coupling is the size of eQVzz/h, for the isotope's tabulated quadrupole moment Q (Stone, IAEA, INDC(NDS)-0833, 2021). A site's number counts its element's sites in the structure's order.", "Spin–orbit coupling is left out, which can move the gradients at and beside Au. In our tests it moved some heavy elements' by next to nothing, and Bi's in Bi₂Se₃ by over half."], "caution": "Some of these results are doubtful; see the notes after them.", "values": {"sites": {"Mg": {"Vzz_1e21_V_per_m2": 0.9, "asymmetry": 0.14, "isotope": "25Mg", "quadrupole_coupling_size_MHz": 4.32, "highest_NQR_line_MHz": 1.29}, "Ag": {"Vzz_1e21_V_per_m2": -3.63, "asymmetry": 0.0}, "Au1": {"Vzz_1e21_V_per_m2": -16.7, "asymmetry": 0.0, "Vzz_axis": "along c (towards a neighbouring Au)", "isotope": "197Au", "quadrupole_coupling_size_MHz": 221, "highest_NQR_line_MHz": 110}, "Au2": {"Vzz_1e21_V_per_m2": 8.0, "asymmetry": 0.42, "Vzz_axis": "along c (towards a neighbouring Mg)", "isotope": "197Au", "quadrupole_coupling_size_MHz": 106, "highest_NQR_line_MHz": 54.5}}}, "structure": {"cell": {"a": 8.014, "c": 5.662}, "sites": [["Mg", "6g", 0.3471, 0, 0.25], ["Ag", "2b", 0, 0, 0], ["Au", "4d", "1/3", "2/3", 0], ["Au", "6g", 0.6806, 0, 0.25]], "relaxed_in": "r²SCAN", "starting_structure": "a calculated one from the Alexandria database"}, "ground_state": {"method": "r²SCAN", "program": "dft", "energy_above_hull_meV_per_atom": 25, "magnetic_order": "none"}, "notes_on_the_results": {"notes": ["At Au2, a coarser mesh of k-points changes the gradient by 10%.", "By Löwdin's projections in the DFT code, Au1's d orbitals hold 9.80 electrons, and dxy + dx²−y² − (dxz + dyz)/2 − dz² is +0.02, with z along the axis of Vzz; Au2's d orbitals hold 9.84 electrons, and dxy + dx²−y² − (dxz + dyz)/2 − dz² is −0.02, with z along the axis of Vzz. These counts move charge from anions to cations, so they compare only between sites with like neighbours, and to about 0.03 electron. A positive imbalance makes Vzz more positive, but uneven p orbitals, which aren't counted, often outweigh it.", "The gradient at Au1 and Au2 is less sure than the known error says. Those of linear gold(I) were 11 to 38% too small, and those of square-planar gold(III) up to 1.9 mm/s off, most of all where the measured one is near zero.", "At Mg and Ag, a coarser mesh of k-points may change the gradient by up to a quarter, or by 0.04 × 10²¹ V/m² where it is small."]}, "run_times": {"this_property": ["r²SCAN single point with electric field gradients (18 atoms, 704 k-points): 82 s on 4 vCPUs (Intel Xeon).", "r²SCAN single point with electric field gradients on a coarser k-mesh as a check (18 atoms, 324 k-points): 38 s on 4 vCPUs (Intel Xeon).", "r²SCAN single point (18 atoms, 324 k-points): 83 s on 4 vCPUs (Intel Xeon).", "Together these used 14 vCPU-minutes."]}}